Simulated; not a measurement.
{"formula": "Fe2Zn5", "space_group": "P4/mbm", "property": "plasma frequency and Fermi velocity", "method": {"name": "r²SCAN", "program": "The DFT code and BoltzTraP2 26.3.1", "known_error": "In our tests on 28 metals, its plasma frequencies missed the measured ones by 13% in the median and were mostly too high, most of all in the magnets Fe and FeSn, at 1.7 and 2.6 times the measured."}, "notes": ["BoltzTraP2 interpolated the bands from 200 irreducible k-points. The sums over the Fermi surface are at 300 K, without spin–orbit coupling. The plasma frequency is Drude's, unscreened. All electrons are taken to have one mean free path λ, which isn't calculated. Correlations that make electrons heavier are left out.", "These are the figures of the magnetic order that is given, and can change much with that order.", "The remaining notes are on the crystal's structure and ground state.", "r²SCAN puts the magnetic metals Cr, Fe and Co too low in energy beside many of their compounds, so one that has been made can seem unstable, most of all where that element is among its competing phases.", "r²SCAN can give a metal moments that are too large, or that the real one lacks, and can choose the wrong order."], "structure": {"cell": {"a": 8.698, "c": 2.565}, "sites": [["Fe", "4g", 0.1848, 0.6848, 0], ["Zn", "2c", 0, 0.5, 0.5], ["Zn", "8j", 0.058, 0.2085, 0.5]], "relaxed_in": "r²SCAN", "starting_structure": "a calculated one from the Alexandria database"}, "values": {"plasma_frequency_eV": 2.82, "rms_fermi_velocity_1e5_m_per_s": 3.24, "resistivity_times_mean_free_path_1e-16_ohm_m2": 20.8, "lowest_plasma_frequency_eV": 2.36, "highest_plasma_frequency_eV": 3.58, "resistivity_times_mean_free_path_along_best_axis_1e-16_ohm_m2": 13.2, "resistivity_times_mean_free_path_along_worst_axis_1e-16_ohm_m2": 29.0}, "ground_state": {"method": "r²SCAN", "program": "dft", "energy_above_hull_meV_per_atom": 50, "magnetic_order": "antiferromagnetic"}, "notes_on_the_results": {"notes": ["The plasma frequency is 2.36 eV in the ab plane and 3.58 along c, with a root mean square of 2.82. On their own k-mesh, these sums have 0.40 states per eV and atom at the Fermi level.", "The resistivity times λ is 29.0 × 10⁻¹⁶ Ω m² in the ab plane and 13.2 along c, with a harmonic mean of 20.8."]}, "run_times": {"this_property": ["r²SCAN single point with band energies, 3 runs (14 atoms, 416 k-points, spin-polarised): from 23 s (bands at 85 k-points) to 45 s (bands at 320 k-points) on 16 vCPUs (AMD EPYC), summing to 1.8 min.", "BoltzTraP2, band interpolation and Boltzmann transport, 2 runs (14 atoms, 16 bands): 5 s (200 irreducible k-points) and 6 s (85 irreducible k-points) on 4 vCPUs (AMD EPYC).", "Together these used 29 vCPU-minutes."]}}